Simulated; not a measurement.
{"formula": "KBF4", "space_group": "Pnma", "property": "electric field gradients and quadrupole couplings", "method": {"name": "r²SCAN", "program": "our DFT code", "known_error": "In our tests on 74 crystals, 83 quadrupole couplings of various elements lay typically 10% from the measured ones, and within 25% four times in five, though small ones can be far off."}, "notes": ["The gradients are for atoms at rest. Vzz is the tensor's principal value of largest size. A coupling is the size of eQVzz/h, for the isotope's tabulated quadrupole moment Q (Stone, IAEA, INDC(NDS)-0833, 2021). A site's number counts its element's sites in the structure's order.", "The remaining notes are on the crystal's structure and ground state.", "The gap of a halide in r²SCAN is typically 25 to 35% too narrow, by our tests."], "caution": "Some of these results are doubtful; see the notes after them.", "values": {"sites": {"K": {"Vzz_1e21_V_per_m2": -0.83, "asymmetry": 0.98, "isotope": "39K", "quadrupole_coupling_size_MHz": 1.21, "highest_NQR_line_MHz": 0.694}, "B": {"Vzz_1e21_V_per_m2": -0.124, "asymmetry": 0.84, "Vzz_axis": "along a", "isotope": "11B", "quadrupole_coupling_size_MHz": 0.122, "highest_NQR_line_MHz": 0.068}, "F1": {"Vzz_1e21_V_per_m2": 14.2, "asymmetry": 0.01}, "F2": {"Vzz_1e21_V_per_m2": 14.6, "asymmetry": 0.0}, "F3": {"Vzz_1e21_V_per_m2": 13.9, "asymmetry": 0.01}}}, "structure": {"cell": {"a": 8.577, "b": 5.389, "c": 6.964}, "sites": [["K", "4c", 0.1829, 0.25, 0.1594], ["B", "4c", 0.066, 0.25, 0.6886], ["F", "4c", 0.1878, 0.25, 0.5551], ["F", "4c", 0.4217, 0.25, 0.9029], ["F", "8d", 0.0789, 0.0381, 0.806]], "relaxed_in": "r²SCAN", "starting_structure": "a measured one from the Crystallography Open Database"}, "ground_state": {"method": "r²SCAN", "program": "our DFT code", "energy_above_hull_meV_per_atom": 0, "magnetic_order": "none"}, "notes_on_the_results": {"notes": ["By Löwdin's projections, B's p orbital along the axis of Vzz holds 0.52 electrons, and the two across it 0.52 each on average. These counts move charge from anions to cations, so they compare only between sites with like neighbours, and to about 0.03 electron. In our tests an imbalance of under 0.2 electron followed the gradient poorly.", "Where the asymmetry is near 1, Vzz's sign and axis say little.", "The remaining notes are on the crystal's structure and ground state.", "Only estimates put some other structures of this formula higher, so one may still be lower. They rest partly on a stored DFT result in ABINIT's r²SCAN, shifted by a fit to the scale of our DFT code's r²SCAN, and partly on a structure that a learned potential relaxed, and DFT didn't."]}, "run_times": {"this_property": ["Our DFT code, r²SCAN single point with electric field gradients (24 atoms, 120 k-points): 15 s on 4 vCPUs (AMD EPYC).", "Our DFT code, r²SCAN single point (24 atoms, 120 k-points): 25 s on 4 vCPUs (AMD EPYC).", "Together these used 2.7 vCPU-minutes."]}}